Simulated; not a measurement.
{"material": "P4/mbm Hf₃Si₂(111) on Pmmn Ag₃Sn(001)", "family": "joints between two conductors", "design": {"substrate": "Ag3Sn", "film": "Hf3Si2", "fit": 1}, "method": "One abrupt interface between two stoichiometric slabs in vacuum, at 0 K, with the film strained to the substrate. Indices are on the axes of each space group's standard setting. Each crystal was relaxed beforehand in r²SCAN+rVV10 in VASP. The learned potential PET-MAD ranked its faces and endings, and with D3 chose the arrangement, and but for magnetic metals and some other magnets set the film's thinning and inner displacements and each slab's far face, which DFT holds as they are. r²SCAN+rVV10 in our DFT code (PAW, 480 eV, dipole correction) relaxed up to 6 Å on each side of the interface, and the same atoms of each slab alone, for up to three pairs of endings. The values are those of the pair with the highest work of separation less the cost of its two cuts, which is the potential's less what the bare slabs gain in DFT.", "check_against_measurements": {"summary": "The works were compared with published values for 30 pairs. The 6 pairs of solid elements, whose values rest on estimated surface energies, were 0.27 J/m² off (root mean square), but the 24 of a metal on a carbide, nitride or boride, mostly measured as liquid drops and then raised by 28% (the median by which the solid metals' calculated surface energies exceed their liquids' measured surface tensions), were 1.3 J/m² too high on average, and their differences hardly beat predicting none (1.15 against 1.26 J/m²). The work functions of 41 faces, nearly all of elements, were 0.31 eV off, and 0.11 eV too low on average. Works between other compounds, and the distance, are unchecked. About a fifth of the library was added after this comparison: most of its magnets, ordered alloys and semimetals, every crystal of over 24 atoms, and those with Pr, Nd or a noble gas.", "properties": {"work of separation": {"bar": "missed, with an error in a change of 1.18 J/m², against a bar of 0.45 and 1.44 for predicting no change", "least_change_taken_as_resolved": "1.45 J/m²"}, "contact potential": {"bar": "missed, with an error in a change of 0.41 eV, against a bar of 0.30 and 0.82 for predicting no change", "least_change_taken_as_resolved": "0.45 eV"}}}, "warnings": ["Nothing tests how far the two crystals would react in time, or whether this interface could be grown. Other faces, endings or oxygen contents can give very different values."], "caution": "Some of these results are doubtful; see the notes after them.", "substrate": {"formula": "Ag3Sn", "space_group": "Pmmn", "lattice_lengths_A": [4.764, 6.022, 5.165], "face": "(001)", "cells_in_the_ending": 1, "outer_planes_before_relaxing": "AgSn, Ag₂ at 0.9 Å, Ag₂ at 2.6 Å", "on_the_relaxed_bare_face": "each element's outermost atom lies at a depth of 0.0 Å for Sn and 0.3 Å for Ag", "bare_work_function_eV": 4.37}, "film": {"formula": "Hf3Si2", "space_group": "P4/mbm", "lattice_lengths_A": [6.986, 6.986, 3.644], "face": "(111)", "cells_in_the_ending": 1, "outer_planes_before_relaxing": "HfSi, Hf₄ at 1.0 Å, HfSi at 1.9 Å, Si₂ at 2.5 Å", "on_the_relaxed_bare_face": "each element's outermost atom lies at a depth of 0.0 Å for Si and 0.0 Å for Hf", "note": "The lattice lengths are the unstrained crystal's, and the bare levels the strained film's.", "bare_work_function_eV": 3.9}, "fit": "1 cell of Hf₃Si₂(111) on 2 of Ag₃Sn(001), with [10-1] along [110], in 57.4 Å² and 88 atoms; the film is strained by −1.9% and −3.6% in the plane and +1.6% along its normal", "values": {"work_of_separation_J_per_m2": 2.63, "shortest_distance_across_A": 2.74, "contact_potential_eV": -0.46}, "standard_errors": {"work_of_separation_J_per_m2": 0.02, "contact_potential_eV": 0.26, "shortest_distance_across_A": 0.1}, "definitions": {"work_of_separation_J_per_m2": "The energy to part the interface into two relaxed slabs, with the film still strained.", "shortest_distance_across_A": "The shortest distance between an atom of the substrate and one of the film.", "contact_potential_eV": "The film's work function less the substrate's, on the bare faces that join.", "standard_errors": "Rough allowances for tied endings, a field in a slab, charge in r²SCAN's bands or a semimetal's gap on the k-mesh. They aren't statistical, and leave out the method's own error."}, "search": ["the learned potential PET-MAD, with D3's dispersion, relaxed 30 placings of 3 pairs of endings, and has a work of separation of 2.72 J/m² for this one", "Ag₃Sn ends, before relaxing and in one cell of its face, in AgSn, Ag₂ at 0.9 Å, Ag₂ at 2.6 Å", "Hf₃Si₂ ends, before relaxing and in one cell of its face, in HfSi, Hf₄ at 1.0 Å, HfSi at 1.9 Å, Si₂ at 2.5 Å"], "other_endings": ["in the same DFT with Hf₃Si₂ ending in Si, HfSi at 0.6 Å, Hf₄ at 1.5 Å, HfSi at 2.3 Å (the cut goes through a plane of Si₂, and leaves it partly filled, with Si), which ranks 0.09 J/m² behind: contact potential +0.06 eV and work of separation 2.59 J/m², with a bare work function of 4.43 eV for Hf₃Si₂ and Si–Ag nearest across (its joined cell's furthest atom, of Si, moved 0.65 Å)", "in the same DFT with Hf₃Si₂ ending in Si₂, HfSi at 0.6 Å, Hf₄ at 1.5 Å, HfSi at 2.3 Å, which ranks 0.39 J/m² behind: contact potential +0.22 eV and work of separation 2.24 J/m², with a bare work function of 4.59 eV for Hf₃Si₂ and Si–Ag nearest across (its joined cell's furthest atom, of Ag, moved 0.66 Å)", "another pair of endings ties with the first, in this ranking or in the potential's alone, so its values could have come first"], "bonding": "shortest distance across 2.74 Å (Si–Ag, the film's atom first); contacts within 1.17 times their covalent radii and 0.7 Å of both atoms' shortest: Si–Ag 5.2 per nm² at 2.74–2.99 Å, Hf–Ag 20.9 per nm² at 2.80–3.58 Å, Hf–Sn 10.5 per nm² at 2.98–3.11 Å", "structure": {"cell_A": [[4.764, 6.022, 0.0], [-4.764, 6.022, 0.0], [0.0, 0.0, 40.32]], "symbols": "Sn Ag Ag Ag Ag Ag Ag Sn Sn Ag Ag Ag Ag Ag Ag Sn Sn Ag Ag Ag Ag Ag Ag Sn Sn Ag Ag Ag Ag Ag Ag Sn Sn Ag Ag Ag Ag Ag Ag Sn Sn Ag Ag Ag Ag Ag Ag Sn Si Si Hf Si Hf Hf Hf Hf Si Hf Si Si Hf Si Hf Hf Hf Hf Si Hf Si Si Hf Si Hf Hf Hf Hf Si Hf Si Si Hf Si Hf Hf Hf Hf Si Hf", "substrate_atoms": 48, "positions_from_the_learned_potential_A": [[-2.38, 6.02, 6.82], [-2.38, 9.03, 7.06], [0.0, 1.47, 7.7], [0.0, 4.55, 7.7], [-2.38, 7.5, 9.45], [2.38, 4.54, 9.45], [4.76, 6.02, 10.25], [-0.0, 3.01, 10.31], [-2.38, 6.02, 12.03], [2.38, 3.01, 12.06], [-0.0, 1.5, 12.9], [-0.0, 4.52, 12.9], [-2.38, 7.53, 14.59], [2.38, 4.52, 14.59], [0.0, 0.0, 15.44], [0.0, 3.01, 15.46], [-2.39, 6.01, 17.23], [-2.38, 9.03, 17.14], [-0.04, 1.48, 18.05], [-0.06, 4.51, 18.01], [-2.39, 7.6, 19.68], [2.37, 4.57, 19.57], [4.66, 5.95, 20.51], [-0.13, 2.98, 20.45], [2.38, 6.02, 6.82], [-2.38, 3.01, 7.06], [0.0, 7.49, 7.7], [0.0, 10.57, 7.7], [2.38, 7.5, 9.45], [-2.38, 4.54, 9.45], [-0.0, 6.02, 10.25], [-0.0, 9.03, 10.31], [2.38, 6.02, 12.03], [-2.38, 3.01, 12.06], [0.0, 7.53, 12.9], [0.0, 10.54, 12.9], [2.38, 7.53, 14.59], [-2.38, 4.52, 14.59], [0.0, 6.02, 15.44], [-0.0, 9.03, 15.46], [2.38, 6.08, 17.2], [2.37, 9.01, 17.35], [0.03, 7.49, 18.06], [0.05, 10.53, 18.01], [2.35, 7.26, 21.28], [-2.41, 4.6, 20.07], [0.08, 5.93, 20.52], [0.07, 9.01, 20.45], [1.21, 9.03, 33.5], [-1.28, 3.01, 33.5], [-2.42, 5.33, 32.91], [-2.42, 8.01, 32.76], [-0.08, 1.03, 32.1], [0.0, 7.05, 32.1], [-0.73, 9.97, 31.95], [0.65, 3.95, 31.95], [2.34, 5.99, 31.31], [2.34, 8.69, 30.87], [-3.62, 5.13, 30.49], [-1.22, 5.13, 30.49], [-2.42, 7.54, 30.01], [2.34, 4.16, 29.75], [-0.04, 3.19, 28.98], [-0.03, 9.21, 28.98], [3.99, 6.2, 29.0], [0.7, 6.2, 29.0], [2.34, 8.23, 28.23], [-2.42, 4.86, 27.96], [-3.6, 7.28, 27.5], [-1.24, 7.28, 27.5], [2.34, 3.69, 27.06], [2.34, 6.33, 26.79], [-0.04, 5.36, 26.02], [-0.04, 11.38, 26.02], [-0.77, 2.34, 26.01], [0.69, 8.36, 26.01], [-2.42, 4.37, 25.27], [-2.42, 7.02, 24.96], [1.14, 3.43, 24.54], [-1.22, 9.45, 24.53], [2.34, 5.86, 24.17], [2.34, 8.51, 23.74], [-0.03, 7.47, 23.02], [-0.05, 1.45, 23.03], [-0.77, 4.52, 23.05], [0.69, 10.55, 23.05], [-2.42, 6.52, 22.21], [2.34, 3.3, 22.17]], "relaxed_positions_A": [[-2.38, 6.02, 6.82], [-2.38, 9.03, 7.06], [0.0, 1.47, 7.7], [0.0, 4.55, 7.7], [-2.38, 7.5, 9.45], [2.38, 4.54, 9.45], [4.76, 6.02, 10.25], [-0.0, 3.01, 10.31], [-2.38, 6.02, 12.03], [2.38, 3.01, 12.06], [0.0, 1.5, 12.9], [0.0, 4.52, 12.9], [-2.38, 7.53, 14.59], [2.38, 4.52, 14.59], [0.0, 0.0, 15.44], [0.0, 3.01, 15.46], [-2.39, 6.01, 17.27], [-2.38, 9.03, 17.12], [-0.02, 1.51, 18.06], [-0.05, 4.5, 18.04], [-2.4, 7.57, 19.75], [2.37, 4.45, 19.59], [4.77, 5.97, 20.52], [-0.16, 2.95, 20.53], [2.38, 6.02, 6.82], [-2.38, 3.01, 7.06], [0.0, 7.49, 7.7], [0.0, 10.57, 7.7], [2.38, 7.5, 9.45], [-2.38, 4.54, 9.45], [-0.0, 6.02, 10.25], [-0.0, 9.03, 10.31], [2.38, 6.02, 12.03], [-2.38, 3.01, 12.06], [0.0, 7.53, 12.9], [0.0, 10.54, 12.9], [2.38, 7.53, 14.59], [-2.38, 4.52, 14.59], [0.0, 6.02, 15.44], [0.0, 9.03, 15.46], [2.38, 6.08, 17.26], [2.38, 9.02, 17.3], [0.01, 7.53, 18.06], [0.03, 10.52, 18.05], [2.36, 6.48, 21.64], [-2.4, 4.56, 19.97], [-0.04, 5.97, 20.52], [0.12, 8.98, 20.53], [1.22, 9.16, 33.6], [-1.27, 3.13, 33.6], [-2.41, 5.46, 33.01], [-2.41, 8.13, 32.87], [-0.06, 1.15, 32.21], [0.01, 7.17, 32.21], [-0.71, 10.1, 32.06], [0.66, 4.08, 32.06], [2.35, 6.12, 31.42], [2.35, 8.81, 30.97], [-3.61, 5.25, 30.6], [-1.21, 5.25, 30.6], [-2.41, 7.66, 30.12], [2.35, 4.29, 29.86], [-0.03, 3.31, 29.09], [-0.02, 9.34, 29.09], [4.0, 6.32, 29.11], [0.71, 6.32, 29.11], [2.35, 8.35, 28.33], [-2.41, 4.99, 28.07], [-3.6, 7.38, 27.6], [-1.22, 7.38, 27.6], [2.35, 3.77, 27.16], [2.35, 6.4, 26.95], [-0.04, 5.41, 26.14], [-0.01, 11.44, 26.14], [-0.78, 2.4, 26.11], [0.73, 8.42, 26.11], [-2.41, 4.42, 25.36], [-2.41, 7.06, 25.07], [1.16, 3.46, 24.65], [-1.21, 9.48, 24.65], [2.35, 5.91, 24.39], [2.35, 8.54, 23.78], [-0.01, 7.51, 23.11], [-0.04, 1.49, 23.12], [-0.75, 4.54, 23.13], [0.69, 10.57, 23.13], [-2.41, 6.52, 22.29], [2.36, 3.4, 22.25]], "largest_force_eV_per_A": 0.061}, "notes_on_the_results": {"warnings": ["The joined cell has rearranged, moving an atom of Ag in Ag₃Sn by 2.2 Å, and another search could end elsewhere.", "The crystals have begun to react or mix, and the values include that. These atoms have lost at least half of their shortest bonds to their own crystal, and are bonded to the other: 1 Ag of Ag₃Sn (from Ag to Hf)."]}, "run_times": ["structure search with the learned potential PET-MAD and D3 (88 atoms): 218 s on 16 vCPUs (AMD EPYC).", "r²SCAN+rVV10 relaxation of a slab in our DFT code, 7 runs (40 to 88 atoms): 62 to 299 s each on 16 vCPUs (AMD EPYC).", "r²SCAN+rVV10 single point of a slab in our DFT code, 7 runs (40 to 88 atoms): 42 to 240 s each on 16 vCPUs (AMD EPYC, Intel Xeon)."]}